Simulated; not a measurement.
{"formula": "Sr2PtAu2", "space_group": "C2/m", "property": "Mössbauer parameters", "of": {"nucleus": "197Au"}, "method": {"name": "r²SCAN", "program": "dft", "known_error": "Those of linear gold(I) were 11 to 38% too small, and those of square-planar gold(III) up to 1.9 mm/s off, most of all where the measured one is near zero."}, "notes": ["Spin–orbit coupling is left out, which can move the gradients at and beside Pt and Au. In our tests it moved some heavy elements' by next to nothing, and Bi's in Bi₂Se₃ by over half.", "The line was fitted to shifts from −1.47 to +2.45 mm/s, so one outside that range may be further off."], "values": {"sites": {"Au1": {"isomer_shift_mm_per_s": null, "quadrupole_splitting_mm_per_s": 3.5, "Vzz_1e21_V_per_m2": 32.9, "asymmetry": 0.11, "Vzz_axis": "at 87° to its shortest bond (to Pt)"}, "Au2": {"isomer_shift_mm_per_s": null, "quadrupole_splitting_mm_per_s": -2.54, "Vzz_1e21_V_per_m2": -22.7, "asymmetry": 0.58, "Vzz_axis": "towards a neighbouring Pt"}}}, "structure": {"cell": {"a": 11.382, "b": 4.424, "c": 11.99, "beta": 118}, "sites": [["Sr", "4i", 0.053, 0, 0.3615], ["Sr", "4i", 0.1977, 0, 0.1133], ["Pt", "4i", 0.2738, 0, 0.6894], ["Au", "4i", 0.3695, 0, 0.4161], ["Au", "4i", 0.4785, 0, 0.112]], "relaxed_in": "r²SCAN", "starting_structure": "a calculated one from the Alexandria database"}, "ground_state": {"method": "r²SCAN", "program": "dft", "energy_above_hull_meV_per_atom": 44, "magnetic_order": "none"}, "notes_on_the_results": {"notes": ["The parameters are for atoms at rest. Velocities are for the γ ray of 77.3 keV. The splitting has the sign of eQVzz, for the ground level's tabulated quadrupole moment Q of +547 mb (Stone, IAEA, INDC(NDS)-0833, 2021). A site's number counts its element's sites in the structure's order.", "At Au1 the isomer shift comes out as +5.00 mm/s.", "At Au2 the isomer shift comes out as +6.15 mm/s.", "By Löwdin's projections in the DFT code, Au1's d orbitals hold 9.69 electrons, and dxy + dx²−y² − (dxz + dyz)/2 − dz² is −0.02, with z along the axis of Vzz; Au2's d orbitals hold 9.72 electrons, and dxy + dx²−y² − (dxz + dyz)/2 − dz² is +0.02, with z along the axis of Vzz. These counts move charge from anions to cations, so they compare only between sites with like neighbours, and to about 0.03 electron. A positive imbalance makes Vzz more positive, but uneven p orbitals, which aren't counted, often outweigh it.", "The isomer shift is against a source in Pt, from the density at the nucleus by a straight line that is fitted to the measured shifts of 12 sites. It misses those by nearly a fifth of their range, so the shift isn't given as a value."]}, "run_times": {"this_property": ["r²SCAN single point with electric field gradients (10 atoms, 1,600 k-points): 2.5 min on 16 vCPUs (Intel Xeon).", "r²SCAN single point with electric field gradients on a coarser k-mesh as a check (10 atoms, 864 k-points): 74 s on 16 vCPUs (Intel Xeon).", "r²SCAN single point (10 atoms, 400 k-points): 21 s on 16 vCPUs (AMD EPYC).", "Together these used 65 vCPU-minutes."]}}